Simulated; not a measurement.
{"compound": "Fe(C5H4Br)(C5H5)", "formula": "C10H9BrFe", "g_per_mol": 264.9, "ligands_with_charges_guessed_from_their_bond_lengths": {"C5H4Br": "Brc1ccc[cH-]1, bound by 5 C", "C5H5": "c1cc[cH-]c1, bound by 5 C"}, "crystal": "The start is a measured structure (at 100 K, Romanov et al., 2009, doi:10.1107/S0108270109034763; COD 2017398). As it's used here, it's in P2_1/c and is made of molecules, with 8 C10H9BrFe in a primitive cell.", "method": "Plane-wave PAW DFT in VASP 6.6.1, at 520 eV, without spin–orbit coupling. rev-vdW-DF2 relaxed the crystal, with its cell and in its starting symmetry unless a mode at Γ proved clearly unstable, and the free molecule. r²SCAN-D4, r²SCAN+rVV10 and, in all but the dearest crystals, PBE0-D4 are single points on those structures. The compound is taken to stay this crystal and to evaporate whole: melting, other crystal forms, the loss of a ligand and decomposition weren't calculated, so a value doesn't show that it can be sublimed. Each molecule is in a cube that keeps it over 9 Å from its images, with a dipole correction. The crystal's k-mesh is 2×2×1 for its energies, in a primitive cell of 7.5×11.6×20.3 Å, and repeats over at least 10.5 Å for its relaxation. PBE0's exact exchange is cut off at 7 Å in both phases. No larger or smaller molecule was tried in the vapour. Its vibrations weren't calculated, so it has no vapour pressure, and the crystal's stability is untested.", "known_errors": ["In a check against measurements, rev-vdW-DF2 met our marks for enthalpies and temperatures, but missed our mark for changes between like compounds. They're mostly halides, carbonyls, cyclopentadienyls and β-diketonates, with no amide or alkoxide. Some vibrations, single points and gases' shapes were redone after its first scores.", "On 69 measured crystals the enthalpy's mean error was 13% in rev-vdW-DF2, 13% in r²SCAN-D4, 19% in r²SCAN+rVV10 and 11% in PBE0-D4, with biases of +8%, +3%, +17% and +3%. Part of that is the measurements', as two of one compound differ by 13% on average, in the 39 that have several. In rev-vdW-DF2 the change between 92 like pairs was off by 14 kJ/mol (81% of its mean size), with the right sign in 40 of the 53 changes of 10 kJ/mol or more.", "On 29, the kelvins at which a measured pressure is reached were off by 8%, 12%, 8% and 12%, in that order of methods, and the pressures by a mean 1.0, 1.6, 1.0 and 1.7 powers of ten. For the 16 metal-organics, hypothetical packings included, log10 of the calculated pressure over the measured one averaged +1.2, +1.9, +0.1 and +2.4, and 9 M(acac)3's entropies of sublimation were 12 to 20% too high, which r²SCAN+rVV10's high enthalpies offset.", "Hypothetical packings were off by 24% in 25 enthalpies and 15% in 6 temperatures, in rev-vdW-DF2. The worst temperature, ZrBr4's, was off by -44%.", "A second DFT program, our DFT code, repeated 44 early crystals' static energies on the same structures. It differed by a mean 1.5% in r²SCAN+rVV10, but was always lower in rev-vdW-DF2: by 4 to 7% for compounds with carbon, and by up to 18% for halides.", "In small crystals, 680 eV (six tested) or finer grids (five) moved the static energies by 0.6% at most. Another 3 Å on the least vacuum and the mesh's least repeat (eleven) moved them by up to 0.3%, or 2% in SbI3. A larger cell for the vibrations moved six crystals' entropies by up to 1.6%, and their lowest optical modes by up to 7%, but in 39 whose first cell had forces of over 0.04 eV/Å it moved the entropy by up to 6%, and in 17 of those a low mode by 10 to 58%. ", "For a random 30 early molecules of over 35 atoms, a longer search of the gas's shapes, from another seed, gained at most 0.6 kJ/mol (0.3% of the static energy). "], "spin": {"net_unpaired_electrons": "0", "about": "No other spin of the crystal's own molecule was calculated."}, "sublimation": [{"change": "Fe(C5H4Br)(C5H5), crystal → Fe(C5H4Br)(C5H5), gas", "static_energy_kJ_per_mol": {"rev-vdW-DF2": 88.3, "r²SCAN-D4": 78.8, "r²SCAN+rVV10": 91.7, "PBE0-D4": 81.3, "range": "12.9 kJ/mol, 15% of their mean size"}, "enthalpy_at_298_K_kJ_per_mol_guessed_as_2RT_less": {"rev-vdW-DF2": 83.4, "r²SCAN-D4": 73.8, "r²SCAN+rVV10": 86.8, "PBE0-D4": 76.4, "range": "13.0 kJ/mol, 16% of their mean size"}}], "parts_of_the_first_static_energy_kJ_per_mol": {"parting_the_rigid_molecules_in_rev-vdW-DF2": 90.5, "their_relaxing_in_the_gas_in_rev-vdW-DF2": -2.1, "the_D4_term_of_r²SCAN-D4": 49.6, "the_D4_term_of_PBE0-D4": 86.8}, "in_rev-vdW-DF2": {"mean_bonds_Å": {"measured": {"Fe–C": 2.045}, "relaxed_crystal": {"Fe–C": 2.033}, "gas": {"Fe–C": 2.031}}, "crystal": {"density_g_per_cm3": 2.009, "short_contacts_between_molecules_Å": {"C···H": 2.7, "Br···H": 2.85, "H···H": 2.35, "Fe···C": 4.24}, "space_group": "P2_1/c", "hall_symbol": "-P 2ybc", "cell_Å_and_degrees": [7.468, 11.576, 20.261, 90.0, 90.032, 90.0], "fractional_sites": "Br 0.7022 0.5697 0.4345; Br 0.1820 0.4335 0.3616; Fe 0.0199 0.7953 0.4290; Fe 0.4863 0.2183 0.3158; C 0.2466 0.7089 0.4557; C 0.2864 0.8270 0.4403; C 0.1183 0.7078 0.5083; C 0.1833 0.8991 0.4835; C 0.0792 0.8252 0.5256; C 0.8521 0.9022 0.3787; C 0.9582 0.8353 0.3336; C 0.7538 0.8243 0.4203; C 0.9265 0.7153 0.3468; C 0.8009 0.7095 0.4002; C 0.5269 0.3083 0.2309; C 0.5763 0.1896 0.2218; C 0.6341 0.3545 0.2835; C 0.7133 0.1624 0.2689; C 0.7488 0.2642 0.3072; C 0.3208 0.0872 0.3453; C 0.4381 0.1210 0.3980; C 0.2202 0.1865 0.3249; C 0.4114 0.2417 0.4111; C 0.2774 0.2809 0.3656; H 0.3009 0.6334 0.4308; H 0.3748 0.8560 0.4010; H 0.0559 0.6314 0.5295; H 0.1802 0.9931 0.4830; H 0.9829 0.8528 0.5628; H 0.8498 0.9961 0.3821; H 0.0500 0.8689 0.2965; H 0.6633 0.8464 0.4605; H 0.9876 0.6419 0.3219; H 0.4212 0.3538 0.2044; H 0.5175 0.1301 0.1863; H 0.6249 0.4412 0.3041; H 0.7747 0.0777 0.2755; H 0.8415 0.2714 0.3484; H 0.3129 0.0018 0.3229; H 0.5352 0.0659 0.4230; H 0.1227 0.1916 0.2852; H 0.4814 0.2941 0.4475"}, "gas": {"Fe(C5H4Br)(C5H5)": {"search": "The learned potential OrbMol-v2 relaxed 16 shaken starts, with any groups turned, and no other isomer tried. DFT relaxed the shape that it has in the crystal's start, and the potential's lowest. The first ended lower, by 3.3 kJ/mol. One ring was then turned halfway to its next atom and it was relaxed again, which gained under 0.3 kJ/mol, if anything.", "ligand_atoms_at_bonding_distance": "Fe has 10 C", "dipole_D": 1.89, "structure_Å": "Br -1.534 1.946 0.019; Fe 0.648 -0.829 -0.008; C 2.222 -0.167 1.100; C 2.443 -1.516 0.667; C 2.045 0.648 -0.065; C 2.403 -1.534 -0.765; C 2.157 -0.195 -1.217; C -0.812 -2.085 -0.670; C -0.772 -2.067 0.764; C -1.039 -0.747 -1.131; C -0.973 -0.718 1.205; C -1.133 0.086 0.031; H 2.169 0.173 2.131; H 2.590 -2.379 1.313; H 1.811 1.711 -0.071; H 2.514 -2.412 -1.398; H 2.046 0.120 -2.252; H -0.668 -2.959 -1.301; H -0.592 -2.926 1.407; H -1.115 -0.411 -2.162; H -0.993 -0.357 2.230"}}}, "run_times": ["r²SCAN single point on a molecule, to choose its spin, in VASP (21 atoms): 67 s on 16 vCPUs (AMD EPYC).", "rev-vdW-DF2 relaxation of a crystal and its cell in VASP (168 atoms): 2,344 s on 16 vCPUs (AMD EPYC).", "single points on a crystal, up to r²SCAN+rVV10, in VASP (168 atoms): 807 s on 16 vCPUs (AMD EPYC).", "single points on a crystal, up to PBE0, in VASP (168 atoms): 4,178 s on 32 vCPUs (AMD EPYC).", "rev-vdW-DF2 single point on a molecule in its crystal's shape, in VASP, 2 runs (21 atoms): 81 to 87 s each on 16 vCPUs (AMD EPYC).", "a search of a molecule's shapes, with the learned potential OrbMol-v2 (21 atoms): 48 s on 8 vCPUs (AMD EPYC).", "rev-vdW-DF2 relaxation of a molecule in VASP, 3 runs (21 atoms): 233 to 530 s each on 16 vCPUs (AMD EPYC, Intel Xeon).", "single points on a molecule, up to r²SCAN+rVV10, in VASP (21 atoms): 158 s on 16 vCPUs (Intel Xeon).", "single points on a molecule, up to PBE0, in VASP (21 atoms): 120 s on 16 vCPUs (AMD EPYC)."]}